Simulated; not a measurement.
{"material": "amorphous Al₇₂Si₁₂Hf₉Ta₇ oxide", "family": "amorphous high-κ oxides", "design": {"base": "Al", "second": "Hf", "second_percent": 9, "third": "Si", "third_percent": 12, "fourth": "Ta", "fourth_percent": 7, "nitrogen": 0}, "nominal_atomic_percent": {"Al": 26.92, "Hf": 3.36, "O": 62.62, "Si": 4.49, "Ta": 2.62}, "method": "The learned potential PET-MAD-S 1.6 cooled 6 melts of about 100 atoms (starting temperature 3100 to 3400 K) at 68 to 75 K/ps, with its pressure corrected to DFT's, to 45% of their starting temperature, and then to 300 K in a few ps. r²SCAN+rVV10 then relaxed each glass's atoms and volume at 0 K. Springs kept the hot anions from pairing. So fast a quench leaves more disorder than a real glass has, and the composition may really crystallise or unmix. VASP then calculated the cells in r²SCAN+rVV10 at one k-point, without spin. A cell counts as relaxed if no force is over 0.15 eV/Å. A learned potential proposes how the ions follow a strain or a field, and directions in which it slides are pinned. That can leave one cell's modulus a fifth too high. The moduli are Voigt's averages, an upper bound. Neighbours are counted within 1.32 times the cation's usual distance to its three nearest anions, and their means are over the cations. The mean bond length averages each kind of bond's median. The formation energy is from the elements' crystals and molecules, whose runs had their own cutoff and k-meshes, with no correction. The electrons' responses are plain r²SCAN's. The spectrum is of independent electrons on a finer mesh, with the empty bands raised by HSE06's shift. Tauc's line is fitted where α is 30,000 to 200,000 per cm, and no gap is given where it ends well below the cells' lowest transitions. The index is at 633 nm, from ε∞ in a finite field, with that spectrum's dispersion.", "check_against_measurements": {"summary": "Against measurements on dense films and bulk glasses of oxides and oxynitrides, this method's mean error, and its root-mean-square error in a change, were: density 1% low and 5% (45 cases); Young's modulus 18% low and 21% (29 cases); index 1% high and 3% (34 cases); dielectric constant κ 3% low and 37% (76 cases); Tauc gap 13% low and 23% (31 cases, and 1 with no value). Over amorphous materials of all sorts, they were 1% high and 2% for 50 bond lengths, and 1% high and 13% for 53 coordination numbers. No formation energy or thermal conductivity was compared.", "properties": {"density": {"bar": "met", "least_change_taken_as_resolved": "12%"}, "Young's modulus": {"bar": "missed, with an error in a change of 21% (23% among films), against a bar of 11% and 64% for predicting no change", "least_change_taken_as_resolved": "26%"}, "refractive index": {"bar": "missed, with an error in a change of 4.1% among films, against a bar of 3.5% and 19% for predicting no change", "least_change_taken_as_resolved": "7%"}, "dielectric constant κ": {"bar": "missed, with an error in a change of 37% (45% among films), against a bar of 15% and 90% for predicting no change", "least_change_taken_as_resolved": "57%"}, "Tauc gap": {"bar": "missed, with an error in a change of 23%, against a bar of 9% and 39% for predicting no change", "least_change_taken_as_resolved": "26%"}, "mean bond length": {"bar": "missed, with an error in a change of 2.7% among films, against a bar of 2% and 22% for predicting no change", "least_change_taken_as_resolved": "4%"}, "mean coordination number": {"bar": "missed, with an error in a change of 13% (15% among films), against a bar of 10% and 69% for predicting no change", "least_change_taken_as_resolved": "17%"}}}, "density_g_per_cm3": {"mean": 4.267, "standard_error": 0.044, "cells": 6}, "youngs_modulus_gpa": {"mean": 132.482, "standard_error": 6.384, "cells": 6}, "refractive_index": {"mean": 1.732, "standard_error": 0.01, "cells": 4}, "static_dielectric_constant": {"mean": 9.549, "standard_error": 0.123, "cells": 4}, "tauc_gap_ev": {"mean": 5.434, "standard_error": 0.177, "cells": 4}, "mean_coordination": {"mean": 4.791, "standard_error": 0.045, "cells": 6}, "mean_bond_length_angstrom": {"mean": 1.843, "standard_error": 0.006, "cells": 6}, "formation_energy_ev_per_atom": {"mean": -3.207, "standard_error": 0.007, "cells": 6}, "reuss_lower_bound_on_youngs_modulus_gpa": 113.787, "neighbours": {"Al": {"O": {"number": 4.642, "median_distance_angstrom": 1.814}}, "Hf": {"O": {"number": 6.15, "median_distance_angstrom": 2.098}}, "O": {"Al": {"number": 1.995, "median_distance_angstrom": 1.814}, "Hf": {"number": 0.326, "median_distance_angstrom": 2.098}, "Si": {"number": 0.292, "median_distance_angstrom": 1.638}, "Ta": {"number": 0.247, "median_distance_angstrom": 1.988}}, "Si": {"O": {"number": 4.074, "median_distance_angstrom": 1.638}}, "Ta": {"O": {"number": 5.812, "median_distance_angstrom": 1.988}}}, "spectrum": {"note": "Near and below the gap it includes the defect states that so fast a quench leaves.", "photon_energy_ev": [4.4, 4.9, 5.4, 5.9, 6.4, 6.9, 7.4, 7.9, 8.4], "epsilon_2": [0.0, 0.005, 0.015, 0.131, 0.364, 0.725, 1.229, 1.65, 1.953]}, "notes_on_the_results": {"remarks": ["HSE06's highest filled and lowest empty levels at Γ, which may be a defect's, lie 5.35, 5.64, 4.69, 5.17 eV apart in the cells. It puts the six levels on each side of the gap 1.17 eV further apart, on average, than r²SCAN does.", "Tauc's line is fitted to the cells' mean r²SCAN spectrum of independent electrons, raised by that much, where α is 30,000 to 200,000 cm⁻¹. α first reaches 10,000 cm⁻¹ at 5.75 eV and 100,000 cm⁻¹ at 6.75 eV.", "The cells' own indices are 1.706, 1.743, 1.752, 1.727, and those cells' mean density is 4.238 g/cm³."]}, "run_times": ["melt and quench on the learned potential PET-MAD-S 1.6 (with VASP's single points, to correct its pressure), 6 runs (99 to 102 atoms): 3,896 to 8,269 s each on 4 vCPUs (AMD EPYC, Intel Xeon).", "r²SCAN+rVV10 relaxation in VASP, 6 runs (99 to 102 atoms): 234 to 422 s each on 16 vCPUs (AMD EPYC, Intel Xeon).", "r²SCAN response to a field in VASP, 4 runs (99 to 102 atoms): 842 to 1,731 s each on 16 vCPUs (AMD EPYC, Intel Xeon).", "r²SCAN+rVV10 force constants in VASP, 4 runs (99 to 102 atoms): 622 to 831 s each on 16 vCPUs (AMD EPYC).", "r²SCAN+rVV10 elastic constants in VASP, 6 runs (99 to 102 atoms): 677 to 1,389 s each on 16 vCPUs (AMD EPYC, Intel Xeon).", "HSE06 levels in VASP, 4 runs (99 to 102 atoms): 103 to 144 s each on 16 vCPUs (AMD EPYC, Intel Xeon).", "r²SCAN optical spectrum in VASP, 4 runs (99 to 102 atoms): 473 to 544 s each on 16 vCPUs (AMD EPYC)."]}